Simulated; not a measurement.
{"formula": "Ti2Ag", "space_group": "I4/mmm", "property": "relaxed structure and ground state", "method": {"name": "vdW-DF2", "program": "VASP 6.6.1", "in_general": "The crystal is relaxed with density functional theory in VASP, a plane-wave PAW code, using vdW-DF2, a nonlocal van der Waals functional, with spin. DFT starts from a learned potential's guess (PET-MAD or PET-OMat) where that lies near the starting structure, and from the starting structure too where the guess goes far. A few collinear magnetic orders are tried wherever a moment survives, and the relaxation keeps the starting symmetry unless such an order lowers it. All this is at 0 K, for perfectly ordered crystals, without zero-point energy, spin–orbit coupling or a Hubbard U. VASP gives the energies, forces and stresses, and our own optimiser moves the atoms and the cell, with the stress corrected for the finite cutoff."}, "structure": {"cell": {"a": 2.978, "c": 12.493}, "sites": [["Ti", "4e", 0, 0, 0.3252], ["Ag", "2a", 0, 0, 0]], "relaxed_in": "vdW-DF2", "starting_structure": "a calculated one from the Materials Project", "before_relaxation": {"space_group": "I4/mmm", "cell": {"a": 2.945, "c": 11.824}, "sites": [["Ti", "4e", 0, 0, 0.3285], ["Ag", "2a", 0, 0, 0]]}}, "values": {"volume_Å3_per_atom": 18.46, "density_g_per_cm3": 6.1, "formation_energy_eV_per_atom": -0.042, "band_gap_eV": 0.0, "magnetic_order": "none"}, "notes_on_the_results": {"notes": ["Relaxed Ti₂Ag: space group I4/mmm, 3 atoms in the primitive cell, 18.46 Å³ per atom, 6.10 g/cm³", "Neighbours: Ti has 8 Ti (4 at 2.82 and 4 at 2.98 Å) and 4 Ag at 3.03 Å [cuboctahedron]. Ag has 4 Ag at 2.98 Å and 8 Ti at 3.03 Å [cuboctahedron].", "Formation energy: −0.042 eV per atom, from hcp Ti (space group P6_3/mmc) and fcc Ag (space group Fm-3m).", "Magnetism: no moments. No lower state came from starting with parallel or opposed spins.", "Band gap (vdW-DF2): none, so it is a metal. The density of states at the Fermi level, averaged over about 0.1 eV, is 0.90 per eV per atom."]}, "run_times": {"this_calculation": ["VASP, vdW-DF2 single point, 8 runs (light settings): from 21 s (3 atoms, 72 k-points, spin-polarised) to 2.1 min (6 atoms, 256 k-points, spin-polarised) on 16 vCPUs (AMD EPYC), summing to 9.2 min.", "The learned potential PET-OMat, finite-difference Hessian to precondition DFT's relaxation, 2 runs (3 atoms): 13 to 14 s each on 4 vCPUs (Intel Xeon).", "VASP, vdW-DF2 relaxation, 2 runs (3 atoms): 2.3 min (400 k-points, 5 steps) and 2.4 min (1,944 k-points, 3 steps) on 16 vCPUs (AMD EPYC).", "VASP, vdW-DF2 single point with band energies (3 atoms, 800 k-points, bands at 184 k-points): 54 s on 16 vCPUs (AMD EPYC).", "Together these used 3.9 vCPU-hours."]}}